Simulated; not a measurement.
{"formula": "Y6Cu2Au", "space_group": "Immm", "property": "Mössbauer parameters", "of": {"nucleus": "197Au"}, "method": {"name": "r²SCAN", "program": "dft", "known_error": "Those of linear gold(I) were 11 to 38% too small, and those of square-planar gold(III) up to 1.9 mm/s off, most of all where the measured one is near zero."}, "notes": ["Spin–orbit coupling is left out, which can move the gradients at and beside Au. In our tests it moved some heavy elements' by next to nothing, and Bi's in Bi₂Se₃ by over half.", "The line was fitted to shifts from −1.47 to +2.45 mm/s, so one outside that range may be further off."], "values": {"sites": {"Au1": {"isomer_shift_mm_per_s": null, "quadrupole_splitting_mm_per_s": -0.64, "Vzz_1e21_V_per_m2": -5.61, "asymmetry": 0.67, "Vzz_axis": "along a"}, "Au2": {"isomer_shift_mm_per_s": null, "quadrupole_splitting_mm_per_s": 1.81, "Vzz_1e21_V_per_m2": 16.4, "asymmetry": 0.5, "Vzz_axis": "along b"}}}, "structure": {"cell": {"a": 9.529, "b": 9.752, "c": 9.844}, "sites": [["Y", "8l", 0, 0.3125, 0.2452], ["Y", "8m", 0.1984, 0, 0.1724], ["Y", "8n", 0.2756, 0.322, 0], ["Cu", "4g", 0, 0.144, 0], ["Cu", "4i", 0, 0, 0.3799], ["Au", "2b", 0, 0.5, 0.5], ["Au", "2d", 0.5, 0, 0.5]], "relaxed_in": "r²SCAN", "starting_structure": "a calculated one from the Alexandria database"}, "ground_state": {"method": "r²SCAN", "program": "dft", "energy_above_hull_meV_per_atom": 45, "magnetic_order": "none"}, "notes_on_the_results": {"notes": ["The parameters are for atoms at rest. Velocities are for the γ ray of 77.3 keV. The splitting has the sign of eQVzz, for the ground level's tabulated quadrupole moment Q of +547 mb (Stone, IAEA, INDC(NDS)-0833, 2021). A site's number counts its element's sites in the structure's order.", "At Au1 the isomer shift comes out as +4.45 mm/s.", "At Au2 the isomer shift comes out as +6.28 mm/s.", "By Löwdin's projections in the DFT code, Au1's d orbitals hold 9.54 electrons, and dxy + dx²−y² − (dxz + dyz)/2 − dz² is −0.02, with z along the axis of Vzz; Au2's d orbitals hold 9.56 electrons, and dxy + dx²−y² − (dxz + dyz)/2 − dz² is −0.01, with z along the axis of Vzz. These counts move charge from anions to cations, so they compare only between sites with like neighbours, and to about 0.03 electron. A positive imbalance makes Vzz more positive, but uneven p orbitals, which aren't counted, often outweigh it.", "The isomer shift is against a source in Pt, from the density at the nucleus by a straight line that is fitted to the measured shifts of 12 sites. It misses those by nearly a fifth of their range, so the shift isn't given as a value."]}, "run_times": {"this_property": ["r²SCAN single point with electric field gradients (18 atoms, 500 k-points): 4.0 min on 4 vCPUs (Intel Xeon).", "r²SCAN single point with electric field gradients on a coarser k-mesh as a check (18 atoms, 192 k-points): 2.5 min on 4 vCPUs (Intel Xeon).", "r²SCAN single point (18 atoms, 192 k-points): 18 s on 16 vCPUs (AMD EPYC).", "Together these used 31 vCPU-minutes."]}}